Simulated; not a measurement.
{"formula": "KCN", "space_group": "Pmmn", "property": "Seebeck coefficient against doping and temperature", "of": {"carriers": "holes"}, "method": {"name": "Boltzmann equation at a constant relaxation time, on HSE06's bands with spin–orbit coupling, as our own script fitted them to its levels and r²SCAN's", "program": "The DFT code and BoltzTraP2 26.3.1", "known_error": "In our only tests with gaps over 1 eV in r²SCAN, on three oxides and TiCoSb, whose gaps reach 2.2 eV, it fell short of all 14 measured coefficients, typically by a third."}, "notes": ["BoltzTraP2 interpolated the bands from 223 k-points that symmetry leaves distinct, and misses further points near the edges by about 1 meV.", "Each mass is that of one parabolic band with as many holes and the same conductivity or Seebeck coefficient.", "The values without an axis are for grains of all orientations side by side.", "While one sign of carrier conducts, the coefficient depends on how the relaxation time changes with energy, and not on its length. The second set of values has scattering in proportion to the density of states, which in doped crystals missed measurements by more, nearly always falling short, and sometimes had the wrong sign.", "Doping only moves the Fermi level in the static crystal's bands, which is crude at 10²¹ per cm³. Phonon drag and polarons are left out, and whether the crystal can be so doped or so heated isn't calculated.", "The remaining notes are on the crystal's structure and ground state.", "The gap in r²SCAN is typically 20 to 30% too narrow, by our tests."], "caution": "Some of these results are doubtful; see the notes after them.", "structure": {"origin_choice": 2, "cell": {"a": 4.199, "b": 6.085, "c": 5.3}, "sites": [["K", "2a", 0.25, 0.25, 0.225], ["C", "2b", 0.25, 0.75, 0.3593], ["N", "2b", 0.25, 0.75, 0.1387]], "relaxed_in": "r²SCAN", "starting_structure": "a calculated one from the Materials Cloud three-dimensional crystals database, as copied in the data set Massive Atomic Diversity"}, "values": {"net_doping_per_cm3": [1e+18, 1e+19, 1e+20, 1e+21], "seebeck_coefficient_microvolt_per_K": {"300 K": [661, 463, 269, 108], "600 K": [765, 567, 370, 187], "900 K": [823, 624, 427, 235]}, "seebeck_coefficient_with_scattering_by_density_of_states_microvolt_per_K": {"300 K": [599, 401, 209, 50], "600 K": [691, 493, 296, 113], "900 K": [756, 558, 361, 173]}, "seebeck_coefficient_by_axis_microvolt_per_K": {"a": {"300 K": [655, 457, 264, 106], "600 K": [772, 574, 378, 200], "900 K": [839, 640, 443, 253]}, "b": {"300 K": [665, 467, 274, 118], "600 K": [778, 580, 384, 201], "900 K": [834, 635, 438, 245]}, "c": {"300 K": [660, 462, 268, 102], "600 K": [752, 554, 357, 171], "900 K": [805, 607, 409, 216]}}, "conductivity_over_relaxation_time_1e18_per_ohm_m_s": {"300 K": [0.0074, 0.074, 0.73, 6.4], "600 K": [0.0057, 0.057, 0.57, 5.1], "900 K": [0.0044, 0.044, 0.43, 4.0]}, "conductivity_over_relaxation_time_by_axis_1e18_per_ohm_m_s": {"a": {"300 K": [0.0049, 0.049, 0.48, 4.0], "600 K": [0.0038, 0.038, 0.37, 3.4], "900 K": [0.003, 0.03, 0.3, 2.9]}, "b": {"300 K": [0.0066, 0.066, 0.65, 5.9], "600 K": [0.0055, 0.055, 0.54, 5.1], "900 K": [0.0044, 0.044, 0.44, 4.2]}, "c": {"300 K": [0.011, 0.11, 1.1, 9.2], "600 K": [0.0079, 0.079, 0.78, 6.8], "900 K": [0.0056, 0.056, 0.55, 5.0]}}, "fermi_level_below_the_valence_band_top_eV": {"300 K": [-0.13, -0.07, -0.01, 0.08], "600 K": [-0.33, -0.21, -0.09, 0.04], "900 K": [-0.56, -0.39, -0.21, -0.02]}, "conductivity_mass_in_electron_masses": {"300 K": [3.8, 3.8, 3.9, 4.4], "600 K": [4.9, 4.9, 5.0, 5.6], "900 K": [6.5, 6.5, 6.5, 7.0]}, "seebeck_mass_in_electron_masses": {"300 K": [3.7, 3.7, 3.7, 3.9], "600 K": [4.1, 4.1, 4.1, 4.3], "900 K": [4.3, 4.3, 4.3, 4.3]}, "highest_power_factor_over_relaxation_time_1e10_W_per_m_K2_s": {"300 K": 7.6, "600 K": 18, "900 K": 22}, "doping_at_that_power_factor_per_cm3": {"300 K": 6e+20, "600 K": 1e+21, "900 K": 1e+21}, "seebeck_coefficient_at_that_power_factor_microvolt_per_K": {"300 K": 136, "600 K": 187, "900 K": 235}, "gap_of_these_bands_eV": 6.89}, "ground_state": {"method": "r²SCAN", "program": "dft", "energy_above_hull_meV_per_atom": 121, "magnetic_order": "none"}, "notes_on_the_results": {"notes": ["The bands are r²SCAN's, corrected by a fit to HSE06's own levels at 64 k-points. Near the edges the fit misses a point that is left out of it by about 2 meV, on average.", "The bands have a gap of 6.89 eV, against a gap of 5.68 eV in r²SCAN with spin–orbit coupling.", "Within 0.3 eV of their top, the valence bands have maxima at the zone-boundary point k = (0, 0, 0.5) (one valley). Here k is in the reciprocal axes of the conventional cell. Valleys with a barrier of under 15 meV between them count as one.", "The highest power factor is sought among the dopings of 10¹⁷ to 10²¹ per cm³ that give the coefficient the carriers' own sign, and leave the Fermi level within 0.5 eV of the gap. At 600 and 900 K it is still rising at one of those limits."]}, "run_times": {"this_property": ["r²SCAN+SOC single point with band energies, 2 runs (6 atoms, 72 k-points): 10 s (bands at 60 k-points) and 10 s (bands at 154 k-points) on 16 vCPUs (Intel Xeon).", "r²SCAN+SOC single point with band energies, 4 runs (6 atoms, 72 k-points): from 8 s (bands at 18 k-points) to 12 s (bands at 16 k-points) on 4 vCPUs (Intel Xeon), summing to 40 s.", "Gaussian-process model of a hybrid's correction to the bands, 3 runs: 1 to 2 s each on 4 vCPUs (AMD EPYC), summing to 4 s.", "HSE06+SOC single point with band energies, 2 runs (6 atoms, 54 k-points, light settings): 50 s (bands at 20 k-points) and 75 s (bands at 28 k-points) on 16 vCPUs (Intel Xeon).", "BoltzTraP2, band interpolation and Boltzmann transport (6 atoms, 8 bands, 223 irreducible k-points): 5 s on 4 vCPUs (AMD EPYC).", "BoltzTraP2, band interpolation and search for valleys (6 atoms, 8 bands, 223 irreducible k-points): 3 s on 4 vCPUs (AMD EPYC).", "Together these used 42 vCPU-minutes."]}}